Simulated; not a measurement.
{"formula": "GaAlSb2", "space_group": "P-4m2", "property": "point defect", "of": {"defect": "interstitial Sb"}, "method": {"name": "r²SCAN+rVV10 supercell at one k-point, searched from several starting structures in PBEsol, corrected for its size, and set against HSE06's band edges, with the energies of the states that are stable or nearly so from a larger supercell of 96 atoms", "program": "VASP 6.6.1, with our DFT code for the band edges and the permittivity, and pydefect 0.10.1 for the correction", "known_error": "This sort of defect wasn't checked systematically, but donors' levels deeper than 0.1 eV were 0.4 eV from measured ones on average, and anion vacancies' 0.6 eV; formation energies were 0.5 eV off for Schottky and Frenkel pairs, nearly all in halides, and a like calculation of neutral oxygen vacancies was 0.8 eV off; those tests had no larger supercell."}, "notes": ["Charges from +1 to −3 were calculated, in a supercell of 48 atoms whose images lie 11.5 Å apart. There, at one mean-value k-point, away from Γ, VASP relaxed 30 defect structures with PBEsol, and then, with r²SCAN+rVV10, the best at each charge that the defect held. A relaxation stops, often at its first step in the second functional, once it is predicted to gain under 4 meV more in the first or 8 meV in the second, and that gain is counted. One that runs out of steps may have up to 50 meV left. The size correction (after Kumagai and Oba) uses a static permittivity of 13.6.", "Each charge's spin was chosen in PBEsol, at a k-point that splits degenerate levels, so a higher one may be the true one. Only its likeliest places were calculated, so a lower one may have been missed. Only the nearest neighbours are listed, so longer bonds may be left out.", "The remaining notes are on the crystal's structure and ground state.", "Without spin–orbit coupling, a narrow gap in r²SCAN+rVV10 of a compound of Sb, Te, Hg or Tl can be too wide as well as too narrow.", "With spin–orbit coupling a gap in r²SCAN+rVV10 is usually too narrow, so it needn't be nearer the real one than the gap without."], "caution": "Some of these results are doubtful; see the notes after them.", "values": {"host_band_gap_eV": 1.1, "stable_charges": [0, -1], "further_charges_may_be_stable": true, "transition_levels": [{"charges": "0/-1", "above_valence_band_eV": 0.58, "below_conduction_band_eV": 0.52}], "formation_energy_with_fermi_level_at_valence_band_top_eV": {"0": 3.12, "-1": 3.7}, "formation_energy_with_fermi_level_in_mid_gap_eV": 3.12, "growth_for_these_energies": {"favours_the_defect": "most", "chemical_potentials_from_elements_at_0_K_eV": {"Sb": 0.0}, "in_equilibrium_with": ["elemental Sb"]}, "opposite_growth": {"chemical_potentials_from_elements_at_0_K_eV": {"Sb": -0.41}, "in_equilibrium_with": ["elemental Ga", "solid AlSb from the Materials Project"], "adds_to_formation_energy_eV": 0.41}, "unpaired_electrons": {"0": 1, "-1": 0}, "capture_of_a_carrier": {"charge_before": -1, "captures": "hole", "zero_phonon_line_eV": 0.58, "relaxation_energy_eV": 0.11, "mean_phonon_energy_meV": 24, "huang_rhys_factor": null, "classical_barrier_to_nonradiative_capture_eV": 0.52, "emission_peak_if_radiative_eV": 0.47, "emission_width_at_300_K_eV": 0.18}}, "structure": {"cell": {"a": 4.338, "c": 6.129}, "sites": [["Ga", "1a", 0, 0, 0], ["Al", "1c", 0.5, 0.5, 0.5], ["Sb", "2g", 0, 0.5, 0.2487]], "relaxed_in": "r²SCAN+rVV10", "starting_structure": "an ordered model of a disordered alloy, made by putting other elements into a structure from the Materials Project or the Crystallography Open Database and relaxing it with the learned potential PET-OMat"}, "ground_state": {"method": "r²SCAN+rVV10", "program": "our DFT code", "energy_above_hull_meV_per_atom": 4, "magnetic_order": "none"}, "notes_on_the_results": {"notes": ["Aligned by the mean electrostatic potential, HSE06's valence-band top lies 0.17 eV below r²SCAN+rVV10's, and its conduction-band bottom 0.20 eV above r²SCAN+rVV10's, whose gap is 0.73 eV with the supercell's settings. These values leave out spin–orbit coupling, which narrows the ground state's gap by 0.21 eV. Unless it is said below, a deep level stays put while those edges move, so its depth changes by that edge's shift.", "With r²SCAN+rVV10, VASP also relaxed the states that are stable or nearly so in a larger supercell, of 96 atoms whose images lie 15.0 Å apart, and corrected them likewise. That changed their energies by +0.16 eV at +1, +0.11 eV at 0 and +0.05 eV at −1. The results include those changes, while the structures, the relaxation that follows a capture and any other state's energy are the first cell's. Counting from the valence-band top, the first cell alone gave (+1/0) at 0.18 eV; (0/−1) at 0.64 eV. Not all of that is settled. A still larger cell might move the formation energy by up to as much again, either way.", "At a charge of −1, it has 1 Ga at 2.53 Å, 2 Al at 2.71 to 2.79 Å and 1 Sb at 2.87 Å, and one Sb atom has moved 1.5 Å away from it. At a charge of 0, with one unpaired electron and 52% of the atoms' spin on two Sb, it has 1 Ga at 2.56 Å, 2 Al at 2.81 Å and 1 Sb at 2.82 Å, and one Sb atom has moved 1.5 Å away from it. At a charge of +1, it has 1 Ga at 2.60 Å, 1 Sb at 2.79 Å and 2 Al at 2.83 to 2.88 Å, and one Sb atom has moved 1.6 Å away from it.", "These energies put the crystal 4 meV per atom above its competing phases of other formulas, which is within the functional's error, so it is taken as level with them, which narrows the chemical potentials' range or fixes them.", "At a charge of −1 the defect can capture a hole from the valence-band top, which frees 0.58 eV. The atoms then move, by 27.2 amu^½ Å in mass-weighted distance, and give 0.11 eV to phonons, so the emission peaks at 0.47 eV. By the forces that set off that motion, the phonons' mean energy is 24 meV, and so the Huang–Rhys factor is 4.4. That makes the band 0.12 eV wide at half its height in the cold, and 0.18 eV at 300 K. The two states' parabolas cross 0.52 eV up, which is the classical barrier to capture without light. Any error in HSE06's gap passes into these energies. Stiff modes rule the phonons' mean energy, and far softer ones the atoms' motion, so that Huang–Rhys factor can't be trusted. In our tests in GaN, this method's emission peaks were 0.15 to 0.9 eV too low.", "The energy at a charge of +1 turns on whether one of its orbitals shifts with a band edge from r²SCAN to HSE06, so neither that nor its levels are settled. Whether a charge more positive than 0 is stable isn't known, since that turns on an energy that this method can't give.", "These numbers aren't settled, and are only for information. With the Fermi level at the valence-band top, the formation energy came out at 3.00 eV at a charge of +1. Counted from the valence-band top, the runs put the level (+1/0) at 0.12 eV.", "With the Fermi level at the valence-band top, the formation energy is 6.37 eV at a charge of −2 and 7.85 eV at −3. By these runs those charges are never stable, and in a larger cell the defect may not keep them.", "Another form of this crystal is 1 meV per atom lower, so this one may be unstable to a distortion that this supercell can't hold."]}, "run_times": {"this_property": ["Our DFT code, r²SCAN single point, 2 runs (4 atoms): 5 s (72 k-points) and 13 s (360 k-points) on 4 vCPUs.", "Our DFT code, r²SCAN single point with band energies, 5 runs (4 atoms, 245 k-points): from 7 s (bands at 7 k-points) to 17 s (bands at 100 k-points) on 4 vCPUs, summing to 53 s.", "Our DFT code, HSE06 single point with band energies (4 atoms, 108 k-points, bands at 2 k-points): 31 s on 16 vCPUs (Intel Xeon).", "Our DFT code, r²SCAN DFPT Γ-point phonons, permittivity and Born charges with their ground state (4 atoms, 245 k-points, 1,568-point k-mesh for the density and further k-points of its own for the field's response): 66 s on 16 vCPUs (Intel Xeon).", "pydefect, finite-size charge corrections, 34 runs: 2 to 3 s each on 4 vCPUs, summing to 76 s.", "Its runs, timed or not, include those on the perfect crystal, and any on an element, but not those behind its hull of competing phases."]}}